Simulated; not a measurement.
{"formula": "Pd6Cu2Sb", "space_group": "C2/m", "property": "electric field gradients and quadrupole couplings", "method": {"name": "r²SCAN", "program": "our DFT code", "known_error": "In our tests on 74 crystals, 83 quadrupole couplings of various elements lay typically 10% from the measured ones, and within 25% four times in five, though small ones can be far off."}, "notes": ["The gradients are for atoms at rest. Vzz is the tensor's principal value of largest size. A coupling is the size of eQVzz/h, for the isotope's tabulated quadrupole moment Q (Stone, IAEA, INDC(NDS)-0833, 2021). A site's number counts its element's sites in the structure's order.", "Spin–orbit coupling is left out, which can move the gradients at and beside Sb. In our tests it moved some heavy elements' by next to nothing, and Bi's in Bi₂Se₃ by over half."], "caution": "Some of these results are doubtful; see the notes after them.", "values": {"sites": {"Pd1": {"Vzz_1e21_V_per_m2": 5.12, "asymmetry": 0.13, "isotope": "105Pd", "quadrupole_coupling_size_MHz": 81.8, "highest_NQR_line_MHz": 24.5}, "Pd2": {"Vzz_1e21_V_per_m2": -4.28, "asymmetry": 0.4, "isotope": "105Pd", "quadrupole_coupling_size_MHz": 68.3, "highest_NQR_line_MHz": 19.9}, "Pd3": {"Vzz_1e21_V_per_m2": 1.09, "asymmetry": 0.88, "isotope": "105Pd", "quadrupole_coupling_size_MHz": 17.4, "highest_NQR_line_MHz": 4.7}, "Cu": {"Vzz_1e21_V_per_m2": 0.83, "asymmetry": 0.25, "Vzz_axis": "towards a neighbouring Pd", "isotope": "63Cu", "quadrupole_coupling_size_MHz": 4.43, "highest_NQR_line_MHz": 2.24}, "Sb": {"Vzz_1e21_V_per_m2": -4.77, "asymmetry": 0.08, "isotope": "121Sb", "quadrupole_coupling_size_MHz": 62.6, "highest_NQR_line_MHz": 18.7}}}, "structure": {"cell": {"a": 7.438, "b": 4.516, "c": 8.008, "beta": 94.51}, "sites": [["Pd", "4i", 0.0028, 0, 0.3243], ["Pd", "4i", 0.3307, 0, 0.8963], ["Pd", "4i", 0.3323, 0, 0.5513], ["Cu", "4i", 0.3392, 0, 0.239], ["Sb", "2a", 0, 0, 0]], "relaxed_in": "r²SCAN", "starting_structure": "a calculated one from the Alexandria database"}, "ground_state": {"method": "r²SCAN", "program": "our DFT code", "energy_above_hull_meV_per_atom": 67, "magnetic_order": "none"}, "notes_on_the_results": {"notes": ["By Löwdin's projections, Cu's d orbitals hold 9.78 electrons, and dxy + dx²−y² − (dxz + dyz)/2 − dz² is +0.02, with z along the axis of Vzz. These counts move charge from anions to cations, so they compare only between sites with like neighbours, and to about 0.03 electron. A positive imbalance makes Vzz more positive, but uneven p orbitals, which aren't counted, often outweigh it.", "The gradient at Pd1, Pd2 and Pd3 is what is left of large parts that cancel. In our repeats of gradients over 0.3 × 10²¹ V/m² that passed our other checks, our DFT code's and VASP's sizes differed by over a quarter at 3 of 36 sites of Pd and 12 of 55 of Pt.", "At Pd1, Pd2, Pd3 and Sb, a coarser mesh of k-points may change the gradient by up to a quarter, or by 0.04 × 10²¹ V/m² where it is small.", "Where the asymmetry is near 1, Vzz's sign and axis say little."]}, "run_times": {"this_property": ["Our DFT code, r²SCAN single point with electric field gradients, 2 runs (9 atoms): 26 s (1,440 k-points) and 53 s (2,904 k-points) on 16 vCPUs (AMD EPYC).", "Our DFT code, r²SCAN single point (9 atoms, 720 k-points): 26 s on 16 vCPUs (AMD EPYC).", "Together these used 28 vCPU-minutes."]}}